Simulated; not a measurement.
{"series": "The residual resistivity of amorphous Ir–Ta–N with Ir:Ta about 4:1", "what_changes": "the share of N", "about": "These values are gathered from the members' own records, and the series may have further members that aren't given here. A pair of members is compared in the methods that have both. The methods disagree on it if two put it in opposite orders, each by more than any stated margin, and it's otherwise too close to tell if one is within that margin. Signs are counted likewise. A percentage is null where the mean size is within the margin. Agreement between methods doesn't show that they're right.", "quantities": [{"quantity": "the residual resistivity, in µΩ·cm", "methods_and_checks": ["The Kubo–Greenwood formula on plane-wave DFT in VASP, with our own extrapolation from an added scattering rate η to none, in three glasses of about 140 atoms that a learned potential quenched, with their atoms at rest after relaxations by a learned potential and then PBEsol. The cells' scatter leaves a value unsure by several per cent or more, in all the methods alike, so close members' order is unsure. We haven't tested the size of the glass's cell, or the speed of its quench. This method missed its lab check on glasses. r²SCAN (or PBEsol, for one with moments) was off by a factor of 1.5 on average, where our limit for passing is 1.35, against the measured resistivities of 14 amorphous alloys of transition metals with Si, Al or N. It was too low for 12 of them, and sevenfold too low for the richest in Si. It also put two of Ti with Si in the wrong order, among three pairs that differ only in composition. All were of two elements, only one had N, and none had Cu, Ru, Rh, Ir, B, C, O or two transition metals."], "members": [{"member": "10.0 at.% N", "r²SCAN": 134.0, "PBEsol": 129.0, "LDA": 128.0}, {"member": "25.0 at.% N", "note": "Its elements have begun to part, on the scale of the whole cell, so the value may depend on the cell's size.", "r²SCAN": 183.0, "PBEsol": 173.0, "LDA": 171.0}, {"member": "40.0 at.% N", "note": "Up to 14 of a cell's light atoms ended within 1.6 Å of another, and so are bonded to each other. Its elements have begun to part, on the scale of the whole cell, so the value may depend on the cell's size. A relaxation stopped early, with forces of up to 0.60 eV/Å and pressures of up to 0.1 GPa.", "r²SCAN": 236.0, "PBEsol": 221.0, "LDA": 219.0}], "agreement": {"margin": 10.0, "all methods": {"on_each_member's_sign": {"agree": 3, "disagree": 0}, "on_each_pair's_order": {"agree": 3, "disagree": 0}}, "PBEsol against r²SCAN": {"on_each_member's_sign": {"agree": 3, "disagree": 0}, "on_each_pair's_order": {"agree": 3, "disagree": 0}, "mean_difference": -10.0, "mean_absolute_difference_as_percent_of_the_mean_size": 5.4, "mean_absolute_difference_in_changes_between_members_as_percent_of_their_mean_size": 9.8}, "LDA against r²SCAN": {"on_each_member's_sign": {"agree": 3, "disagree": 0}, "on_each_pair's_order": {"agree": 3, "disagree": 0}, "mean_difference": -11.7, "mean_absolute_difference_as_percent_of_the_mean_size": 6.3, "mean_absolute_difference_in_changes_between_members_as_percent_of_their_mean_size": 10.8}}}]}